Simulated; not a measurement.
{"formula": "Ni2PtCu5", "space_group": "I4/mmm", "property": "magnetocrystalline anisotropy and orbital moments", "method": {"name": "r²SCAN with spin–orbit coupling, in the projected form, by second variation, summed by tetrahedra", "program": "dft", "known_error": "On 20 ferromagnetic metals in our tests, given their measured structures and orders, it had the measured easy direction for 16 and the anisotropy constant within a factor of two for 10, but another order can reverse its sign. r²SCAN has no unique form for spins that can tilt. On 60 random magnets with small cells, in the DFT code but with smearing, older PAW data and coarser k-meshes, the spin–orbit part in its multicollinear form, which we trust less, differed from the projected form's by a median of 21%, and had the other sign for 6. In the projected form, second variation came within 10% of self-consistent runs for 56 of the 58 of those that had both."}, "notes": ["With so heavy an element, second variation can be a third off a self-consistent result.", "The anisotropy is for 0 K, and includes the dipolar energy. We haven't tested the orbital moments against measurements."], "caution": "Some of these results are doubtful; see the notes after them.", "values": {"anisotropy_constant_MJ_per_m3": -0.017, "anisotropy_energy_meV_per_magnetic_atom": -0.005, "easy_plane_at_right_angles_to": "c", "direction_is_clear_of_the_k_point_error": false, "spin_magnetisation_T": 0.05, "orbital_moments_μB": {"spins along c": {"Ni": 0.028, "Pt": 0.003}, "spins along a": {"Ni": 0.023, "Pt": -0.001}}}, "structure": {"cell": {"a": 3.63, "c": 14.216}, "sites": [["Ni", "4e", 0, 0, 0.2495], ["Pt", "2a", 0, 0, 0], ["Cu", "2b", 0, 0, 0.5], ["Cu", "8g", 0, 0.5, 0.1315]], "relaxed_in": "r²SCAN", "starting_structure": "a calculated one from the Alexandria database"}, "ground_state": {"method": "r²SCAN", "program": "dft", "energy_above_hull_meV_per_atom": 56, "magnetic_order": "ferromagnetic", "kind_of_order_is_decided_in_this_method": false}, "notes_on_the_results": {"notes": ["Spin–orbit coupling is added to the collinear state by second variation. In r²SCAN the spin moments within atomic spheres are Ni 0.26 μB.", "The spins come out lying in the plane at right angles to c. Along c they cost 0.0050 meV per magnetic atom more, so K = −0.0171 MJ/m³, to within about 0.0272 from the k-points and how they are summed. K is too near its error, so which direction is easier isn't settled.", "In meV per magnetic atom, the energy along a less that along c is made of −0.0201 from spin–orbit coupling in second variation with smearing, +0.0159 from removing the smearing and −0.0009 from the dipolar fields between the atoms (without a sample's shape). Half the change in each element's spin–orbit energy is Ni −0.0226, Pt +0.0039, Cu +0.0011. That splits what two elements cause together equally between them, and would add up to the first part if second order were exact. The shares leave out what removing the smearing adds, so they are at best a rough guide to which element causes the anisotropy.", "Orbital moments are means over a site's atoms, projected on orthogonalised (Löwdin) atomic orbitals, in second variation, and positive where parallel to the atom's spin.", "The anisotropy field 2|K|/M would be 0.79 T, but no field, magnetic hardness or energy product is given as a value, since K's sign isn't settled.", "The dipolar part is summed over the spin density of the run without spin–orbit coupling. It leaves out each atom's field on itself, taking an atom to be all the points that lie nearest to it.", "In its projected form, r²SCAN sees the spin density only along the direction that is being tested, so a tilt of the spins away from that direction has no exchange field.", "The finest k-mesh has 4,096 points. The directions' energies are summed on it by tetrahedra, which have no smearing but converge more slowly with the k-mesh. The density, the spin and orbital moments and the elements' shares have a Gaussian smearing of 0.1 eV. The PAW data and the cutoff, of 627 eV, are the defaults of the DFT code.", "The remaining notes are on the crystal's structure and ground state.", "The magnetic order is undecided, since the lowest states are too close to rank with confidence. DFT often gives a metal weak moments that the real one lacks, so this one's may not be real."]}, "run_times": {"this_property": ["r²SCAN single point (8 atoms, 512 k-points, spin-polarised): 57 s on 4 vCPUs (Intel Xeon).", "NumPy and SciPy, dipolar sum over the spin density: 4 s on 4 vCPUs (Intel Xeon).", "r²SCAN single point with force-theorem magnetic anisotropy, continued from the converged state, 2 runs (8 atoms, 512 k-points, spin-polarised): 2.4 min and 5.6 min (4,096-point k-mesh for the non-self-consistent bands) on 4 vCPUs (Intel Xeon).", "Together these used 36 vCPU-minutes."]}}